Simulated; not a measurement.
{"formula": "KPbMnBr6", "space_group": "P-31c", "property": "magnetic ground state among collinear orders", "method": {"name": "r²SCAN+U+rVV10 (U = 1.7 eV on Mn)", "program": "dft", "known_error": "On oxides and halides with a U in our tests, it told rightly whether a magnet has a net moment or is an antiferromagnet in 158 of 184, missed measured ordered moments by 0.3 μB on average, and gave an order to 10 of 11 that really have none. Its competing phases and elements may have used any of our builds. Put on one zero, their energies agreed within 0.13 meV per atom in nine of ten, but about one magnetic run in fifty ended in another state."}, "notes": ["The moments are spins alone, and a site's is that within a sphere whose radius is about 0.4 of its atom's shortest bond.", "The values with spin–orbit coupling rest on a further run, with no atom moved and the spins started along c. All the others leave it out.", "In our tests on five chlorides and bromides, the gap in r²SCAN with a U was up to 1.5 eV too narrow."], "caution": "Some of these results are doubtful; see the notes after them.", "values": {"magnetic_order": "ferromagnetic", "kind_of_order_is_decided_in_this_method": true, "net_moment_μB_per_formula_unit": 4.0, "magnetisation_T": 0.15, "site_moments_μB": {"Pb": -0.16, "Mn": 4.55, "Br": -0.08}, "with_spin_orbit": {"sizes_of_spin_moments_μB": {"Pb": 0.16, "Mn": 4.55}, "net_spin_moment_μB_per_formula_unit": 4.02}, "without_it_on_the_same_k_points": {"sizes_of_spin_moments_μB": {"Pb": 0.16, "Mn": 4.55}, "net_spin_moment_μB_per_formula_unit": 4.0}, "list_of_orders": [{"order": "parallel spins", "energy_meV_per_magnetic_atom": 0}, {"order": "spins opposed in none of the Mn–Mn pairs at 7.16 Å and half at 8.03 Å", "energy_meV_per_magnetic_atom": 1.6}, {"order": "spins opposed in none of the Mn–Mn pairs at 7.16 Å and all at 8.03 Å", "energy_meV_per_magnetic_atom": 3.3}, {"order": "spins opposed in 2/3 of the Mn–Mn pairs at 7.16 Å and 2/3 at 8.03 Å", "energy_meV_per_magnetic_atom": 18.9}]}, "structure": {"cell": {"a": 7.159, "c": 13.772}, "sites": [["K", "2b", 0, 0, 0], ["Pb", "2c", "1/3", "2/3", 0.25], ["Mn", "2d", "2/3", "1/3", 0.25], ["Br", "12i", 0.019, 0.3787, 0.6337]], "relaxed_in": "r²SCAN+U+rVV10 (U = 1.7 eV on Mn)", "starting_structure": "a calculated one from the Alexandria database"}, "ground_state": {"method": "r²SCAN+U+rVV10", "program": "dft", "energy_above_hull_meV_per_atom": 84}, "notes_on_the_results": {"notes": ["By their coarse meshes of k-points, the list's energies can be several meV off.", "This is the lowest state found from six collinear starts. The list's distances and energies, per Mn, are from rougher runs with fewer k-points, on the structure relaxed from parallel spins. With the full k-points, and relaxed only where that promised a gain, the best other state lies 1.7 meV per Mn higher. The list leaves out further states, from +19.5 up.", "The electrons with a U may settle in several states, and this is the lowest that a search found in this cell."]}}